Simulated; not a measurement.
{"fragment": "Rh(CH2CHCH2)(CO)2", "formula": "RhC5H5O2", "covered_by": "Al(CH3)*, 4 in the cell, or 4.0 a nm²", "face": "RhAl(110)", "about": "Part of a network of reactions for the thermal atomic layer deposition of RhAl on itself. The slab was cut from the crystal at rev-vdW-DF2's lattice (a = 2.990 Å), and is 6.4 Å thick, with its lowest 50% of atoms held and Al and Rh outermost. In rev-vdW-DF2 it had the lowest surface energy of 8 endings of 5 low-index faces that aren't polar, each in its smallest cell, at chemical potentials midway between those of the film's equilibria with its two neighbouring solids. In rev-vdW-DF2's tests of this slab with Cl, CO and an adatom, a finer k-mesh than the energies' moved an energy of adsorption by up to 0.04 eV (2.3%), a wider cell (where the site was the same) by 0.009 eV (0.5%), and more held layers by 0.06 eV (3.7%), where the percentages are of those energies' mean size.", "method": "Plane-wave PAW DFT in our DFT code. rev-vdW-DF2 made the structures and vibrations, from starts that learned potentials proposed, and r²SCAN+rVV10, optB88-vdW and RPBE are single points on those structures. optB88-vdW is close kin to rev-vdW-DF2, so their agreement shows little. RPBE has no dispersion, so it binds large fragments too weakly, to the slab and to each other. A star marks what is adsorbed. Energies are electronic, with no zero-point energy unless they say so. PET-MAD ran with D3 dispersion. The slab is Al32Rh32, with its lowest 32 atoms held, in a cell of 1.01 nm² by 27.5 Å, with a dipole correction. Its k-mesh is 2×2 shifted for structures and 3×3 for energies, which are extrapolated from a Gaussian smearing of 0.2 eV. Each energy had a search for lower electronic states. rev-vdW-DF2's also tested for a magnet, and the other methods have spin only where it found one. In a bond or a structure the slab's atoms are marked (s) and the layer's (l), and z is from the slab's highest atom under the layer alone. Atoms count as bonded within 1.22 times the sum of their covalent radii plus 0.1 Å, and hollows of different stacking aren't told apart. Wavenumbers are with the slab held still, so by the reduced mass the stretch of a bond to one of its atoms is too low, by up to about half where that atom is much the lighter. The layer is held still too, so the stretch of a heavy atom's bond to one of its light atoms can be several times too low. The layer's copies are spectators, and whatever the equation names is added to them. Every structure has that same count, which stay whole on the slab but are arranged anew, and its energy is taken against the layer alone, as its own search arranged it, which needn't be the lowest way. What is added can squeeze the spectators into the rest of a small cell, which can cost more than on a wide face at this coverage. Only a metal atom that is added, bare or in a complex, may bond to spectators, and not if one of its ligands is their like. Any other bond to one counts as another species, and so as another step. Whether such a layer would form, or last at a process's temperature, isn't tested here.", "the_layer_alone_in_rev-vdW-DF2": {"copies_by_their_bonds": {"Al to 2 Al and 2 Rh": 4}}, "known_errors": ["Against 9 binding energies of H, O and small molecules on Ru, Rh and Ir, derived from measurements, the mean absolute error was 0.33 eV (29% of the mean size) in rev-vdW-DF2, 0.49 (43%) in r²SCAN+rVV10, 0.33 (29%) in optB88-vdW and 0.29 (25%) in RPBE. In rev-vdW-DF2, all of them were too strong. RPBE's error is mostly that of NH₃ and two alkanes, which it binds too weakly or not at all. In rev-vdW-DF2, 7 differences between them of over 0.2 eV (0.61 on average) were 25% off, and 100% had the right sign. So rev-vdW-DF2 missed our pass mark (0.2 eV and 25%, with differences under 50% off and 85% right in sign). Trends between faces are barely tested. No measured case had a halogen, a precursor or a large ligand, or was on Mo or a compound.", "In all 26 whole reactions that were checked against tabulated enthalpies (of metal halides, carbonyls and RuO₄), all four methods put the way from the gaseous precursor to the film too far uphill, by a mean 1.6 to 1.9 eV a molecule (47% to 57% of the mean size). Their spread doesn't show this error, and how it's shared among the steps is unknown.", "That check is of clean faces. Among spectators only two values were checked, water's binding among O on Ru and CO's barrier to burning among O on Rh (with 0.44 of a layer, against the measured 0.5), and the mean absolute error was 0.18 eV (20% of the mean size) in rev-vdW-DF2, 0.33 (37%) in r²SCAN+rVV10, 0.18 (21%) in optB88-vdW and 0.27 (30%) in RPBE. These are too few for a pass.", "A lower arrangement may exist. A fragment that is no step's reactant has seldom had such a start.", "Of 161 random states and tops on covered faces, a search twice as long from another seed found one lower by over 0.1 eV for 29 (18%), by 1.12 eV at most, and only a higher one for 25. It found one for 1 of the 2 that had none.", "In 14 random cases with no spin in the narrower cells, VASP's r²SCAN+rVV10 gave the saddles' heights over their two ends within 0.008 eV of this program's on average (1.0% of their mean size), and 0.04 eV at worst."], "search": "The learned potential PET-MAD relaxed 56 starts, and then 32 changes to the lowest. The starts brought the free molecule down onto the layer or into a hole in it, or took its poses from the clean face, so a lower form may lie behind a barrier. Some were set aside, as it bonded to a spectator (18 starts); it broke up (2 starts). Another learned potential relaxed the lowest again. DFT relaxed 6 of the proposed structures.", "reaction": "Rh(CH2CHCH2)(CO)2(g) → Rh(CH2CHCH2)(CO)2*", "its_energy_eV": {"covered": {"rev-vdW-DF2": -2.54, "r²SCAN+rVV10": -2.94, "optB88-vdW": -2.5, "RPBE": -0.42, "range": "2.52 eV, 120% of their mean size (0.44 eV without RPBE)", "signs": "agree"}, "clean": {"rev-vdW-DF2": -2.96, "r²SCAN+rVV10": -3.33, "optB88-vdW": -2.89, "RPBE": -1.47}}, "rise_from_the_clean_face_eV": {"rev-vdW-DF2": 0.42, "r²SCAN+rVV10": 0.38, "optB88-vdW": 0.39, "RPBE": 1.04, "range": "0.66 eV, 118% of their mean size (0.04 eV without RPBE)", "signs": "agree"}, "entrance": "PET-MAD pressed the molecule through the layer onto the slab and lifted it off in several ways, and DFT relaxed only the highest point of the lowest one or two, with the height of its centre held and springs that keep its bonds from stretching far, which can raise it. A point whose layer then moved by over 0.8 Å is passed over, so the easiest way in may be lower. It lay 6.4 Å from the slab, and at -0.17 eV against the free molecule in rev-vdW-DF2. So no clear barrier over the gas was seen, but the potential may hide one further in. The layer moved by up to 0.3 Å in that relaxation, so a point further in may lie higher.", "in_rev-vdW-DF2": {"bonded": "Rh to 1 Al and 2 Rh; C to 1 Rh (×2)", "bonded_on_the_clean_face": "Rh to 1 Al and 2 Rh; C to 1 Rh (×2)", "bonds_to_the_slab_Å": {"Rh1–Al(s)": [2.56], "Rh1–Rh(s)": [2.79, 2.79], "C10–Rh(s)": [1.95], "C12–Rh(s)": [1.95]}, "own_bonds_Å": {"Rh1–C2": 2.19, "Rh1–C5": 2.15, "C2–C5": 1.41, "Rh1–C7": 2.19, "C5–C7": 1.41, "Rh1–C10": 2.06, "C10–O11": 1.19, "Rh1–C12": 2.07, "C12–O13": 1.19}, "bader_charge_e": -0.82, "bader_charges_e": {"Rh1": 0.05, "C2": -0.11, "C5": -0.06, "C7": -0.11, "C10": 0.74, "O11": -1.16, "C12": 0.75, "O13": -1.16}, "work_function_eV": {"the_layer_alone": 4.25, "with_it": 4.03}, "wavenumbers_cm-1": "54 72 73 79 110 115 166 172 235 243 344 359 384 398 400 426 441 470 493 531 739 747 894 897 922 955 999 1195 1217 1372 1455 1484 1714 1727 3043 3047 3076 3137 3143", "to_the_nearest_spectators_Å": ["O11–Al(l) 3.14", "O13–Al(l) 3.16", "O11–Al(l) 3.71"], "structure_Å": "Rh1 0.00 0.00 2.12; C2 -0.19 -1.33 3.85; H3 -0.99 -0.84 4.41; H4 -0.33 -2.40 3.68; C5 1.09 -0.75 3.80; H6 1.96 -1.35 3.50; C7 1.19 0.66 3.84; H8 2.14 1.16 3.66; H9 0.45 1.24 4.40; C10 -0.18 2.03 1.80; O11 -0.50 2.83 2.63; C12 -1.97 -0.53 1.81; O13 -2.83 -0.50 2.65; Al(s) 1.14 -0.82 -0.02; Rh(s) 0.19 1.70 -0.08; Rh(s) -1.54 -0.76 -0.08; Al(l) -2.15 5.38 1.84; Al(l) -5.80 0.20 1.84; Al(l) -4.13 2.90 1.88"}, "doubts": ["Some of these results are doubtful; see the notes after them."], "notes_on_the_results": {"doubts": ["In rev-vdW-DF2 1 of 6 starts of Rh(CH2CHCH2)(CO)2* didn't stay as they were. The lowest of those bonded to a spectator, or changed or pushed off one, 0.56 eV above the given state."]}, "run_times": ["a search for a fragment's layers with the learned potential PET-MAD (124 atoms): 4,062 s on 16 vCPUs (AMD EPYC).", "anneals by molecular dynamics, and relaxations with a learned potential, and not DFT (84 atoms): 36 s on one shared H100.", "relaxations with a learned potential, and not DFT, 2 runs (84 to 97 atoms): 1 s each on one shared H100.", "rev-vdW-DF2 relaxation of a slab in our DFT code, 10 runs (84 to 97 atoms): 128 to 990 s each on 16 vCPUs (AMD EPYC, Intel Xeon).", "rev-vdW-DF2 single point on a slab in our DFT code, with a search for lower electronic states, 7 runs (84 to 97 atoms): 25 to 542 s each on 16 vCPUs (AMD EPYC, Intel Xeon).", "a search for a fragment's poses with the learned potential PET-MAD (77 atoms): 790 s on 16 vCPUs (AMD EPYC).", "a search for a fragment's poses among spectators with the learned potential PET-MAD (97 atoms): 818 s on 16 vCPUs (AMD EPYC).", "r²SCAN+rVV10 single point on a slab in our DFT code, with a search for lower electronic states, 4 runs (84 to 97 atoms): 130 to 305 s each on 16 vCPUs (AMD EPYC, Intel Xeon).", "optB88-vdW single point on a slab in our DFT code, with a search for lower electronic states, 4 runs (84 to 97 atoms): 47 to 70 s each on 16 vCPUs (AMD EPYC, Intel Xeon).", "RPBE single point on a slab in our DFT code, with a search for lower electronic states, 4 runs (84 to 97 atoms): 39 to 82 s each on 16 vCPUs (AMD EPYC, Intel Xeon).", "rev-vdW-DF2 force constants of an adsorbate by finite differences in our DFT code, 3 runs (97 atoms): 336 to 460 s each on 16 vCPUs (AMD EPYC, Intel Xeon).", "rev-vdW-DF2 relaxation with a molecule's height held in our DFT code, with the learned potential PET-MAD choosing the steps, 2 runs (97 atoms): 142 to 210 s each on 16 vCPUs (AMD EPYC)."]}